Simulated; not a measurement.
{"formula": "Y(SeO3)F", "space_group": "P2_1/m", "property": "phonon spectrum", "method": {"name": "harmonic phonons by finite displacements in r²SCAN", "program": "The DFT code for the forces and phonopy 4.13 for the interpolation, with our own scripts for the force constants and sums", "known_error": "In our tests of r²SCAN on insulators without moments, the highest optical frequency at Γ, without any longitudinal shift, was typically 1.3% from the measured one (91 crystals) and the entropy at 298 K 1.2% (62), with nine in ten within about 6 and 4%, but one soft polar mode was 30% too low."}, "notes": ["The force constants are from frozen waves at 10 distinct wavevectors, on a superlattice that is at least 15 Å across.", "The LO–TO splitting is from Born charges and ε∞ found by perturbation theory with r²SCAN.", "The optical frequencies at Γ are without the shift of the longitudinal modes.", "The sums over the modes are given whether or not the crystal survives to each temperature, and leave out anharmonicity and thermal expansion.", "An instability between the calculated wavevectors could be missed, as could a weak one to a uniform strain.", "The Debye temperature is that of a Debye spectrum with the same mean frequency, and can lie far from the usual one, which rests on the sound waves.", "A negative frequency is an imaginary one.", "Wavevectors q are in the reciprocal axes of the conventional cell.", "The remaining notes are on the crystal's structure and ground state.", "A real form can lie above another if it is made at high pressure or temperature. DFT can also misrank two forms, as r²SCAN puts rutile above anatase, and hcp Co above bcc.", "The gap in r²SCAN is typically 20 to 30% too narrow, by our tests."], "caution": "Some of these results are doubtful; see the notes after them.", "values": {"has_imaginary_modes": false, "highest_frequency_cm-1": 904, "optical_frequencies_at_gamma_cm-1": [49, 72, 96, 100, 100, 103, 105, 130, 131, 138, 148, 186, 191, 196, 212, 254, 262, 267, 291, 321, 382, 405, 407, 429, 440, 492, 496, 660, 723, 786, 792, 857, 866], "highest_longitudinal_frequency_at_gamma_cm-1": 904, "frequencies_at_zone_boundary_cm-1": {"q = (1/2, 0, 0)": [23, 30, 38, 80, 82, 97, 99, 110, 117, 134, 145, 183, 192, 192, 199, 203, 252, 255, 265, 267, 282, 293, 323, 382, 435, 438, 471, 485, 509, 517, 658, 717, 776, 780, 870, 871], "q = (1/2, 0, 1/2)": [25, 64, 74, 75, 85, 108, 116, 116, 135, 148, 151, 156, 189, 198, 209, 222, 235, 236, 257, 285, 286, 295, 340, 366, 444, 446, 456, 465, 512, 538, 661, 715, 747, 830, 868, 880], "q = (0, 0, 1/2)": [31, 49, 53, 73, 77, 97, 98, 109, 113, 114, 119, 148, 155, 156, 157, 195, 232, 234, 255, 259, 284, 286, 340, 364, 407, 409, 439, 439, 496, 540, 664, 720, 770, 853, 865, 892], "q = (0, 1/2, 0)": [34, 34, 49, 49, 86, 86, 114, 114, 123, 123, 133, 133, 147, 147, 179, 179, 222, 222, 259, 259, 273, 273, 362, 362, 407, 407, 435, 435, 498, 498, 761, 761, 789, 789, 860, 860], "q = (0, 1/2, 1/2)": [37, 37, 77, 77, 95, 95, 112, 112, 126, 126, 129, 129, 162, 162, 170, 170, 238, 238, 257, 257, 283, 283, 355, 355, 409, 409, 440, 440, 505, 505, 707, 707, 818, 818, 871, 871], "q = (1/2, 1/2, 1/2)": [57, 57, 91, 91, 111, 111, 130, 130, 146, 146, 158, 158, 169, 169, 224, 224, 236, 236, 271, 271, 286, 286, 352, 352, 446, 446, 461, 461, 518, 518, 702, 702, 792, 792, 874, 874], "q = (1/2, 1/2, 0)": [59, 59, 78, 78, 97, 97, 113, 113, 141, 141, 156, 156, 178, 178, 212, 212, 257, 257, 259, 259, 282, 282, 356, 356, 439, 439, 475, 475, 507, 507, 734, 734, 764, 764, 868, 868]}, "dispersion_cm-1": {"(ζ, 0, 0)": {"ζ = 0": [0, 0, 0, 49, 72, 96, 100, 102, 103, 105, 131, 135, 138, 148, 186, 191, 203, 212, 255, 262, 267, 291, 321, 382, 407, 429, 439, 488, 496, 519, 660, 723, 786, 792, 866, 871], "ζ = 1/4*": [24, 31, 56, 69, 82, 84, 99, 106, 118, 134, 137, 170, 178, 183, 189, 198, 210, 227, 258, 263, 267, 292, 322, 382, 430, 432, 456, 490, 500, 523, 660, 720, 781, 785, 868, 872], "ζ = 1/2": [23, 30, 38, 80, 82, 97, 99, 110, 117, 134, 145, 183, 192, 192, 199, 203, 252, 255, 265, 267, 282, 293, 323, 382, 435, 438, 471, 485, 509, 517, 658, 717, 776, 780, 870, 871]}, "(0, ζ, 0)": {"ζ = 0": [0, 0, 0, 49, 72, 96, 100, 100, 103, 108, 130, 135, 138, 148, 186, 196, 212, 231, 254, 262, 267, 295, 349, 382, 405, 407, 429, 440, 492, 496, 723, 785, 786, 792, 857, 866], "ζ = 1/4*": [-9, 28, 48, 69, 75, 82, 97, 103, 119, 121, 128, 128, 142, 150, 183, 191, 217, 227, 257, 261, 264, 290, 352, 375, 406, 408, 431, 439, 495, 497, 736, 779, 788, 790, 858, 863], "ζ = 1/2": [34, 34, 49, 49, 86, 86, 114, 114, 123, 123, 133, 133, 147, 147, 179, 179, 222, 222, 259, 259, 273, 273, 362, 362, 407, 407, 435, 435, 498, 498, 761, 761, 789, 789, 860, 860]}, "(0, 0, ζ)": {"ζ = 0": [0, 0, 0, 49, 72, 96, 100, 103, 105, 107, 131, 135, 138, 148, 186, 191, 197, 212, 262, 267, 291, 321, 332, 382, 405, 407, 429, 441, 496, 544, 660, 723, 786, 837, 866, 892], "ζ = 1/4*": [18, 28, 53, 65, 74, 91, 100, 106, 113, 114, 124, 139, 143, 150, 171, 191, 207, 228, 251, 273, 290, 310, 328, 375, 406, 409, 434, 440, 496, 543, 662, 721, 777, 846, 866, 892], "ζ = 1/2": [31, 49, 53, 73, 77, 97, 98, 109, 113, 114, 119, 148, 155, 156, 157, 195, 232, 234, 255, 259, 284, 286, 340, 364, 407, 409, 439, 439, 496, 540, 664, 720, 770, 853, 865, 892]}}, "density_of_states": {"bin_width_cm-1": 50, "percent_of_modes": [3, 13, 16, 10, 8, 11, 2, 3, 8, 4, 5, 0, 0, 2, 4, 4, 2, 6, 0]}, "mean_frequency_cm-1": 326, "mean_frequency_by_element_cm-1": {"Y": 195, "Se": 253, "O": 425, "F": 234}, "debye_temperature_of_the_mean_frequency_K": 625, "widest_gap_cm-1": 108, "branch_groups": [{"branches": 24, "range_cm-1": [0, 382], "kinetic_energy_percent": {"O": 40, "Y": 24, "Se": 19, "F": 17}}, {"branches": 6, "range_cm-1": [405, 550], "kinetic_energy_percent": {"O": 55, "F": 30, "Se": 11}}, {"branches": 6, "range_cm-1": [658, 904], "kinetic_energy_percent": {"O": 86, "Se": 13}}], "zero_point_energy_meV_per_atom": 60.6, "vibrational_free_energy_meV_per_atom": {"50 K": 60, "100 K": 57, "200 K": 44, "298 K": 22, "600 K": -80, "1000 K": -272}, "vibrational_entropy_J_per_K_mol_atoms": {"50 K": 2.7, "100 K": 8.0, "200 K": 17.4, "298 K": 24.6, "600 K": 39.8, "1000 K": 51.9}, "isochoric_heat_capacity_J_per_K_mol_atoms": {"50 K": 5.0, "100 K": 10.5, "200 K": 16.5, "298 K": 19.7, "600 K": 23.2, "1000 K": 24.3}, "isochoric_specific_heat_at_298_K_J_per_g_K": 0.502, "mean_on_site_force_constant_N_per_m": {"Y": 244, "Se": 565, "O": 237, "F": 89}, "rms_displacement_along_one_axis_at_298_K_Å": null, "rms_displacement_along_one_axis_at_0_K_Å": null, "rms_displacement_by_axis_at_298_K_Å": null}, "structure": {"cell": {"a": 4.387, "b": 7.013, "c": 6.562, "beta": 95.62}, "sites": [["Y", "2e", 0.0397, 0.25, 0.1326], ["Se", "2e", 0.8175, 0.25, 0.6486], ["O", "2e", 0.0777, 0.25, 0.4796], ["O", "4f", 0.0564, 0.574, 0.1806], ["F", "2e", 0.5392, 0.25, 0.1412]], "relaxed_in": "r²SCAN", "starting_structure": "a calculated one from the Materials Project"}, "ground_state": {"method": "r²SCAN", "program": "dft", "energy_above_hull_meV_per_atom": 11, "magnetic_order": "none"}, "notes_on_the_results": {"notes": ["No mode is imaginary at the wavevectors that were calculated. Between them the interpolation dips to 10i cm⁻¹ in a few modes, which is probably its own error. Calculated directly at q = (0, 1/5, 0), where it gave 10i, the lowest mode is 4 cm⁻¹.", "The zone's boundary is listed only where a wave doubles the cell. The softest mode there has 45% of its kinetic energy on Se, 24% on O, 16% on Y and 16% on F, and moves the atoms mostly along b.", "The displacements are unsettled and may be far off, and the sums at 50 to 200 K are less sure than the rest, since they rest on the longest waves, which the interpolation makes too soft.", "The dispersion's lines are in the reciprocal axes of the conventional cell, and run from Γ up to the wave that doubles the primitive cell. A point with * is interpolated, which is least sure for the lowest branches, and can make a real mode imaginary. At ζ = 0 the longitudinal modes have their shift for that direction. Here the interpolation may well make the lowest modes too soft.", "The remaining notes are on the crystal's structure and ground state.", "Another structure of this formula, one from the Materials Project in space group P2_1/c, lies 7 meV per atom below the crystal."]}, "run_times": {"this_property": ["r²SCAN single point, 24 runs (12 atoms): from 7 s (90 k-points) to 18 s (64 k-points) on 4 vCPUs (AMD EPYC), summing to 6.2 min.", "r²SCAN single point, 115 runs: from 8 s (24 atoms, 32 k-points) to 33 s (60 atoms, 18 k-points) on 16 vCPUs (AMD EPYC), summing to 29 min.", "r²SCAN DFPT permittivity and Born charges with their ground state (12 atoms, 48 k-points, further k-points of its own for the field's response): 23 s on 4 vCPUs (Intel Xeon).", "phonopy, phonon spectrum and thermal properties from given force constants (12 atoms): 4 s on 4 vCPUs (AMD EPYC).", "phonopy, phonon density of states from given force constants (12 atoms): 2 s on 4 vCPUs (AMD EPYC).", "phonopy, phonon dispersion from given force constants (12 atoms): 1 s on 4 vCPUs (AMD EPYC).", "Together these used 8.2 vCPU-hours."]}}